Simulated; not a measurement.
{"formula": "Rb3ScF6", "space_group": "Fm-3m", "property": "Bader charges", "method": {"name": "r²SCAN, with Bader's analysis of the density", "program": "our DFT code", "known_error": "In our tests on over 100 crystals, our DFT code's and VASP's mean charges of an element differed by 0.01 e in the median, and by about 0.3 e at most, in perchlorates, where our DFT code's match a calculation with all the electrons."}, "notes": ["A Bader charge is not an oxidation state: in a salt it's usually smaller, and in an alloy it also counts how the atoms share the space.", "Our own script averages the atoms' charges, and gives any maximum of the density on a bond between two like atoms of a non-metal or metalloid to those atoms.", "The remaining notes are on the crystal's structure and ground state.", "The gap of a halide in r²SCAN is typically 25 to 35% too narrow, by our tests."], "structure": {"cell": {"a": 9.254}, "sites": [["Rb", "4a", 0, 0, 0], ["Rb", "8c", 0.25, 0.25, 0.25], ["Sc", "4b", 0.5, 0.5, 0.5], ["F", "24e", 0.2828, 0, 0]], "relaxed_in": "r²SCAN", "starting_structure": "a calculated one from the Open Quantum Materials Database"}, "values": {"mean_charges_e": {"Rb": 0.92, "Sc": 2.23, "F": -0.83}, "mean_basin_volumes_Å3": {"Rb": 27.4, "Sc": 8.0, "F": 17.9}}, "ground_state": {"method": "r²SCAN", "program": "our DFT code", "energy_above_hull_meV_per_atom": 30, "magnetic_order": "none"}, "notes_on_the_results": {"notes": ["The remaining notes are on the crystal's structure and ground state.", "The crystal lies 30 meV per atom above another structure of this formula, one built by analogy with a form of Na₃ScF₆, in space group P2_1/c."]}, "run_times": {"this_property": ["Our DFT code, r²SCAN single point with Bader charges (10 atoms, 6×6×6 k-mesh): 7 s on 4 vCPUs (AMD EPYC)."]}}